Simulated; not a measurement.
{"formula": "MgRhIr2B", "space_group": "P4/mmm", "property": "orbital make-up of the electronic states", "method": {"name": "r²SCAN, with Löwdin's projections of the states", "program": "our DFT code", "known_error": "In our tests on 61 crystals, our DFT code and VASP agreed within 0.05 eV on a centre and 1 point on a share nine times in ten, but another choice of orbitals often changes a share by 10 to 60% of itself, and typically moves a centre by 0.1 eV, or by 0.3 for an early metal's d and 0.7 for a metal's p."}, "notes": ["Our DFT code projects the states on free atoms' orbitals, made orthogonal by Löwdin's method, and our own script averages over energy, so counts and shares are approximate.", "A shell's centre is the mean energy of the middle 80% of its filled states, over all its element's atoms, and its marks are the means around their 10% and 90% points. Its count includes its share of the bonds, so a formally empty shell has one too.", "Energies are from the Fermi level, and states are counted down to −12 eV, or −17 for B 2p. A shell may have gaps between its marks, so its centre is a mean and needn't be a level. Weight in a distant band can pull a mark far out, and the centre too.", "Densities of states are of both spins, and are converged to about 5%, except beside narrow peaks and in dips. Those at the Fermi level are averaged over about 0.1 eV, so beside a steep edge they take in its tail.", "The rest of the states lies in shells that aren't named, such as most elements' outer s, or in no orbital, as between the atoms. Most metals' empty p shells aren't projected on, so their neighbours' counts and shares take in part of that weight.", "These states are calculated without spin–orbit coupling, which would split Ir 5d."], "structure": {"cell": {"a": 4.082, "c": 4.078}, "sites": [["Mg", "1a", 0, 0, 0], ["Rh", "1c", 0.5, 0.5, 0], ["Ir", "2e", 0, 0.5, 0.5], ["B", "1d", 0.5, 0.5, 0.5]], "relaxed_in": "r²SCAN", "starting_structure": "a calculated one from the Alexandria database"}, "values": {"filled_shells": {"Rh 4d": {"electrons_per_atom": 8.3, "centre_eV": -2.75, "lower_mark_eV": -5.6, "upper_mark_eV": -0.8}, "Ir 5d": {"electrons_per_atom": 8.0, "centre_eV": -2.93, "lower_mark_eV": -5.9, "upper_mark_eV": -0.7}, "B 2p": {"electrons_per_atom": 2.6, "centre_eV": -5.19, "lower_mark_eV": -7.6, "upper_mark_eV": -1.5}}, "states_at_the_fermi_level_per_eV_per_atom": 0.4, "mean_states_per_eV_per_atom_in_ranges_from_the_fermi_level": {"−1.5 to 0 eV": 0.98, "−0.3 to 0 eV": 0.43, "0 to 0.3 eV": 0.44, "0 to 1.5 eV": 0.3}, "shares_at_the_fermi_level_percent": {"Ir 5d": 57, "Rh 4d": 29, "B 2p": 2, "the rest": 12}, "states_at_the_fermi_level_per_eV_per_atom_of_its_element": {"Rh 4d": 0.58, "Ir 5d": 0.57, "B 2p": 0.035}}, "ground_state": {"method": "r²SCAN", "program": "our DFT code", "energy_above_hull_meV_per_atom": 85, "magnetic_order": "none"}, "notes_on_the_results": {"notes": ["Within 1.5 eV of the Fermi level the density of states, per eV and atom and averaged over about 0.1 eV, is highest (1.49) at −1.45 eV. It stays above half of that from −2.48 to −0.38 eV, which reaches beyond those 1.5 eV. Within 1.5 eV of the Fermi level it is lowest (0.056) at +1.05 eV."]}, "run_times": {"this_property": ["Our DFT code, r²SCAN single point with density of states (5 atoms, 9×9×9 k-mesh, 16×16×16 k-mesh for the density of states): 23 s on 4 vCPUs (AMD EPYC)."]}}